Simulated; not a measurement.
{"formula": "ZnMoF6", "space_group": "C2/m", "property": "magnetic ground state among collinear orders", "method": {"name": "r²SCAN+U+rVV10 (U = 2.7 eV on Mo)", "program": "dft", "known_error": "On oxides and halides with a U in our tests, it told rightly whether a magnet has a net moment or is an antiferromagnet in 158 of 184, missed measured ordered moments by 0.3 μB on average, and gave an order to 10 of 11 that really have none. Its competing phases and elements may have used any of our builds. Put on one zero, their energies agreed within 0.13 meV per atom in nine of ten, but about one magnetic run in fifty ended in another state."}, "notes": ["The moments are spins alone, and a site's is that within a sphere whose radius is about 0.4 of its atom's shortest bond. That holds only a third to three quarters of a 4d or 5d ion's spin."], "caution": "Some of these results are doubtful; see the notes after them.", "structure": {"cell": {"a": 5.061, "b": 8.109, "c": 5.062, "beta": 102.58}, "sites": [["Zn", "2a", 0, 0, 0], ["Mo", "2d", 0, 0.5, 0.5], ["F", "4i", 0.254, 0, 0.7446], ["F", "8j", 0.2446, 0.3474, 0.7452]], "relaxed_in": "r²SCAN+U+rVV10 (U = 2.7 eV on Mo)", "starting_structure": "a calculated one from the Alexandria database"}, "values": {"magnetic_order": "antiferromagnetic", "kind_of_order_is_decided_in_this_method": true, "net_moment_μB_per_formula_unit": 0.0, "site_moments_μB": {"Mo": [1.1, -1.1]}, "list_of_orders": [{"order": "the ground state's order (spins opposed in all of the Mo–Mo pairs at 4.78 Å and none at 5.06 Å)", "energy_meV_per_magnetic_atom": -0.7}, {"order": "spins opposed in all of the Mo–Mo pairs at 4.78 Å and half at 5.06 Å", "energy_meV_per_magnetic_atom": -0.6}, {"order": "spins opposed in half of the Mo–Mo pairs at 4.78 Å and half at 5.06 Å", "energy_meV_per_magnetic_atom": -0.3}, {"order": "parallel spins", "energy_meV_per_magnetic_atom": 0}]}, "ground_state": {"method": "r²SCAN+U+rVV10", "program": "dft", "energy_above_hull_meV_per_atom": 52}, "notes_on_the_results": {"notes": ["By their coarse meshes of k-points, the list's energies can be several meV off.", "The lowest orders that were compared lie within 1 meV per magnetic atom of each other, so in this method the crystal would order only below about 10 K, if at all, unless other pairs of spins couple more strongly.", "The crystal lies 52 meV per atom above another structure of this formula, one from the Materials Project in space group R-3.", "Spins are opposed in all of the Mo–Mo pairs at 4.78 Å and in none at 5.06 Å. The spins form alternating (010) layers, 4.1 Å apart.", "This is the lowest state found from 11 collinear starts. The list's distances and energies, per Mo, are from rougher runs with fewer k-points, on the structure relaxed from parallel spins. With the full k-points, and relaxed only where that promised a gain, this state lies 0.7 meV per Mo below parallel spins. Relaxing this order promised next to no gain, so its structure is the one to which the parallel start relaxed. The list leaves out further states, from +0.1 up.", "The electrons with a U may settle in several states, and this is the lowest that a search found in this cell.", "The gap in r²SCAN+U+rVV10 may be too narrow, but a U on Mo or W can also open a gap in a crystal that is really a metal."]}}